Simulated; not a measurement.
{"formula": "FeB2O4", "space_group": "P-1", "property": "lattice thermal conductivity", "of": {"temperature_K": 600}, "method": {"name": "the phonons' Boltzmann equation with three-phonon, four-phonon and isotope scattering but none by spins, and wave-like tunnelling between branches, on forces from r²SCAN+U", "program": "The DFT code, phono3py 4.13 and FourPhonon 1.3, with our own scripts for the force constants", "known_error": "In our test of r²SCAN near 300 K on 44 crystals that are bonded in three dimensions, it lay typically 13% above single crystals' measured values and 50% above polycrystals', and one in ten was off by a factor of 2. None of those was a metal or a magnet, or held hydrogen."}, "notes": ["Those differ slightly, which adds to the error of any difference between the runs, and can by itself fail a check.", "The crystal is taken as perfectly ordered, and any mixing of its elements on one kind of site, as in a solid solution, would usually lower the conductivity, and greatly if their masses differ widely.", "The conductivity is a mean over directions, for the perfect lattice as it is at 0 K, whether or not that survives to this temperature.", "The force constants were fitted to the forces in 70 randomly displaced supercells, with Born charges found by perturbation theory with PBEsol+U, on the crystal as relaxed in that, with a U of 3.5 eV on Fe.", "The forces are those of the antiferromagnetic state that was calculated, at 0 K. Heat that the spins carry is left out, and so is their scattering of phonons. That scattering would lower the lattice's part, above all where the spins are disordered. In our test at 300 K, MnF₂, MnO and MnTe, and NiO and Fe₂O₃ with a U, came out at 0.7 to 1.4 times their measured conductivities, but Cr₂O₃ at 3.4 times.", "The strongest bonds set the cubic forces' share, which says little of a loosely held atom.", "The carriers' medians are weighted by the heat that each mode carries, and that of the free path needn't be the product of the other two. These medians follow whichever modes still carry the heat, so more scattering can raise them.", "The carriers' speed along a direction is only its part that way, and the figures that name no direction are of the mean.", "Branches are counted from the lowest at each wavevector.", "The phonons' mesh has 567 wavevectors, and a listed mode's share of the heat is that of all its equivalent wavevectors together. The modes nearest Γ also stand for the longer waves that the mesh misses, so their shares, and those of the lowest frequencies, depend on the mesh.", "Tunnelling between branches is in the conductivity, and is left out of the shares of the heat and of the medians.", "The grains' walls are taken to scatter every phonon. The values by axis within one grain have the bulk crystal's tunnelling.", "An element's sites are numbered in the order in which the structure lists them.", "The heat capacity and the diffusivity too are the vibrations' alone.", "Wavevectors q are in the reciprocal axes of the conventional cell.", "The remaining notes are on the crystal's structure and ground state.", "In our tests on oxides, the gap in r²SCAN with a U missed measured ones by 0.5 eV on average, and was about as often too wide as too narrow.", "r²SCAN+U can choose the wrong magnetic order, or give one to a crystal that really has none.", "With a U, an order of the d orbitals can distort a crystal far more than it really does."], "caution": "The crystal's structure or ground state is in some doubt; see the notes after the results.", "structure": {"cell": {"a": 4.434, "b": 5.5, "c": 5.569, "alpha": 61.46, "beta": 74.77, "gamma": 74.45}, "sites": [["Fe", "2i", 0.245, 0.3428, 0.1626], ["B", "2i", 0.1225, 0.0789, 0.797], ["B", "2i", 0.379, 0.7047, 0.4184], ["O", "2i", 0.0211, 0.7976, 0.9957], ["O", "2i", 0.038, 0.7773, 0.4403], ["O", "2i", 0.4626, 0.0532, 0.728], ["O", "2i", 0.4785, 0.5084, 0.6975]], "relaxed_in": "r²SCAN+U (U = 2.5 eV on Fe)", "starting_structure": "a calculated one from the Materials Project"}, "values": {"conductivity_W_per_m_K": 7.1, "conductivity_by_axis_W_per_m_K": {"a": 10, "b": 5.5, "c": 5.4}, "principal_conductivities_W_per_m_K": [4.1, 7.0, 10], "isotopically_pure_conductivity_W_per_m_K": 7.3, "conductivity_in_100_nm_grains_W_per_m_K": 6.1, "conductivity_by_axis_within_one_100_nm_grain_W_per_m_K": {"a": 8.7, "b": 4.6, "c": 4.5}, "frequency_below_which_heat_is_carried_in_100_nm_grains_cm-1": {"50%": 184, "90%": 694}, "percent_of_heat_by_the_lowest_three_branches_in_100_nm_grains": 48, "lattice_thermal_diffusivity_mm2_per_s": 1.7, "isochoric_heat_capacity_MJ_per_m3_K": 4.21, "heat_carriers": {"median_free_path_nm": 6.6, "median_speed_km_per_s": 4.1, "median_lifetime_ps": 1.7, "percent_of_heat_capacity_that_carries_half_the_heat": 1.7}, "heat_carriers_along_the_best_direction": {"median_speed_km_per_s": 3.5, "median_lifetime_ps": 1.5, "percent_of_heat_capacity_that_carries_half_the_heat": 1.5}, "heat_carriers_along_the_worst_direction": {"median_speed_km_per_s": 2.6, "median_lifetime_ps": 3.1, "percent_of_heat_capacity_that_carries_half_the_heat": 0.45}, "frequency_below_which_heat_is_carried_cm-1": {"50%": 127, "90%": 669}, "percent_of_heat_by_frequency_cm-1": {"0 to 100": 36, "100 to 200": 23, "200 to 300": 9, "300 to 400": 8, "400 to 500": 6, "500 to 600": 4, "600 to 700": 6, "700 to 800": 3, "over 800": 5}, "percent_of_heat_by_branch": {"1": 16, "2": 21, "3": 19, "4": 1, "5": 2, "6": 1, "7 to 42": 39}, "modes_that_carry_the_most_heat": [{"branch": 3, "at": "q = (1/9, 0, 0)", "equivalent_wavevectors": 2, "frequency_cm-1": 87, "speed_km_per_s": 9.5, "lifetime_ps": 11, "percent_of_heat": 3.8}, {"branch": 3, "at": "q = (1/9, 1/9, 0)", "equivalent_wavevectors": 2, "frequency_cm-1": 103, "speed_km_per_s": 9.1, "lifetime_ps": 8.2, "percent_of_heat": 2.3}, {"branch": 3, "at": "q = (0, 1/9, 1/7)", "equivalent_wavevectors": 2, "frequency_cm-1": 78, "speed_km_per_s": 8.1, "lifetime_ps": 7.4, "percent_of_heat": 1.8}, {"branch": 2, "at": "q = (0, 1/9, 0)", "equivalent_wavevectors": 2, "frequency_cm-1": 43, "speed_km_per_s": 5.7, "lifetime_ps": 17, "percent_of_heat": 1.8}, {"branch": 2, "at": "q = (0, 0, 1/7)", "equivalent_wavevectors": 2, "frequency_cm-1": 53, "speed_km_per_s": 5.5, "lifetime_ps": 15, "percent_of_heat": 1.7}, {"branch": 3, "at": "q = (1/9, 0, 1/7)", "equivalent_wavevectors": 2, "frequency_cm-1": 115, "speed_km_per_s": 9.0, "lifetime_ps": 6.1, "percent_of_heat": 1.7}, {"branch": 3, "at": "q = (1/9, 1/9, 1/7)", "equivalent_wavevectors": 2, "frequency_cm-1": 97, "speed_km_per_s": 8.9, "lifetime_ps": 5.0, "percent_of_heat": 1.6}, {"branch": 2, "at": "q = (1/9, 0, 0)", "equivalent_wavevectors": 2, "frequency_cm-1": 51, "speed_km_per_s": 5.7, "lifetime_ps": 12, "percent_of_heat": 1.4}], "heat_capacity_weighted_anharmonic_linewidth_percent_of_frequency": 2.5, "cubic_forces_at_classical_thermal_displacements_percent_of_harmonic": 16, "four_phonon_percent_of_heat_carrying_phonons_scattering": 12, "tunnelling_percent_of_conductivity": 13}, "ground_state": {"method": "r²SCAN+U", "program": "dft", "energy_above_hull_meV_per_atom": 17, "magnetic_order": "antiferromagnetic"}, "notes_on_the_results": {"notes": ["The direction of the lowest principal value lies 34° from c.", "The conductivity would be 13% higher without four-phonon scattering, and unchanged in the relaxation-time approximation.", "Our own correction for the longest sound waves, which phono3py's mesh samples poorly, gives 11% of the conductivity.", "Tunnelling isn't calculated again for the mean values without four-phonon scattering, with one isotope of each element and in grains, but is held at 0.92 W/(m K).", "By the fitted force constants, the lowest optical mode at Γ is 162 cm⁻¹, with 96% of its kinetic energy on Fe; and the lowest mode of the waves that double the cell, at q = (0, 1/2, 1/2), is 95 cm⁻¹, with 53% of its kinetic energy on O (15% on O4 and 13% on O1), 31% on Fe and 17% on B.", "A separate calculation of its harmonic spectrum, by frozen waves, found no imaginary mode at its own wavevectors.", "The remaining notes are on the crystal's structure and ground state.", "The crystal's relaxation began in space group C2/c with 14 atoms in the primitive cell, and didn't keep that symmetry.", "Against the structure on which the magnetic orders were first compared, the lowest one's relaxation strains the crystal by up to 1.3% and shifts atoms by up to 0.05 Å."]}, "run_times": {"this_property": ["Drawing of randomly displaced supercells: 4 s on 4 vCPUs (Intel Xeon).", "r²SCAN+U single point, 5 runs (2×2×2 k-mesh, spin-polarised): from 7 s to 14 s (both of those: 140 atoms) on one H100 GPU, summing to 50 s.", "r²SCAN+U single point, 29 runs (spin-polarised): from 71 s (84 atoms, 6 k-points) to 8.3 min (140 atoms, 2×2×2 k-mesh) on 16 vCPUs, summing to 92 min.", "r²SCAN+U single point, 39 runs (spin-polarised): from 2.7 min (140 atoms, 4 k-points) to 21 min (112 atoms, 4 k-points) on 4 vCPUs, summing to 5.4 h.", "r²SCAN+U single point (112 atoms, 6 k-points, spin-polarised): 41 min on 16 vCPUs (AMD EPYC).", "PBEsol+U single point, 3 runs (28 atoms, spin-polarised): from 9 s (48 k-points) to 40 s (210 k-points) on 16 vCPUs (AMD EPYC), summing to 63 s.", "PBEsol+U search for the lowest filling of the orbitals (28 atoms, 12 k-points, spin-polarised, light settings): 75 s on 4 vCPUs (AMD EPYC).", "PBEsol+U relaxation (28 atoms, 48 k-points, spin-polarised, 6 steps): 15 s on 16 vCPUs (AMD EPYC).", "PBEsol+U single point with band energies, 2 runs (28 atoms, 210 k-points, spin-polarised): 26 s (bands at 38 k-points) and 53 s (bands at 190 k-points) on 16 vCPUs (AMD EPYC).", "PBEsol+U DFPT permittivity and Born charges with their ground state (28 atoms, 48 k-points, spin-polarised): 5.2 min on 16 vCPUs (AMD EPYC).", "phono3py and FourPhonon, phonon Boltzmann transport with three-phonon scattering and randomly sampled four-phonon processes, after a fit of force constants to given forces (14 atoms, 567 three-phonon q-points): 8.1 min on 16 vCPUs (AMD EPYC).", "Together these used 61 vCPU-hours and 50 s of an H100."]}}